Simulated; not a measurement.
{"formula": "V6MoMn", "space_group": "P4/mmm", "property": "surface energy and work function", "of": {"face": "(0 0 1)", "terminations": ["VMo, with 2 V at 1.52 Å beneath it as cut", "2 V, with VMn at 1.47 Å beneath it as cut"]}, "method": {"name": "r²SCAN on a slab", "program": "dft", "known_error": "In our r²SCAN tests on four faces of Fe and Ni, work functions were 0.25 to 1.0 eV too low, and Fe's mean surface energy matched measurement; other magnets' are untested."}, "notes": ["The slab was started in the crystal's magnetic order, and no other was tried at the face.", "The surface stress is rough: in our test on one face of a metal, it went from 0.8 to 1.9 N/m with the mesh and the thickness.", "The moments are sizes, for each element's outermost atoms, however deep those lie. Each is within a sphere whose radius is about 0.4 of its atom's shortest bond, so a change in that bond at the face changes the value by that alone.", "The cut breaks 33.7 V–V (2.60 to 3.04 Å), 28.1 V–Mo (2.60 to 2.99 Å) and 5.6 V–Mn (2.99 Å) bonds per nm², for the two new faces together.", "The slab's two sides differ, so its energy and stress are their means, and any pair of numbers is in the order of the terminations.", "The slab is bare and stoichiometric. A learned potential (PET-OMat) chose its cut and starting positions, from which r²SCAN relaxed it, with its middle held. A reconstruction may have been missed, and no other thickness was tried.", "The remaining notes are on the crystal's structure and ground state.", "r²SCAN can give a metal moments that are too large, or that the real one lacks, and can choose the wrong order."], "structure": {"cell": {"a": 4.22, "c": 5.982}, "sites": [["V", "1a", 0, 0, 0], ["V", "1d", 0.5, 0.5, 0.5], ["V", "4i", 0, 0.5, 0.2459], ["Mo", "1b", 0, 0, 0.5], ["Mn", "1c", 0.5, 0.5, 0]], "relaxed_in": "r²SCAN", "starting_structure": "a calculated one from the Open Quantum Materials Database", "slab": {"atoms": 16, "thickness_A": 12.0, "surface_cell": {"a": 4.22, "b": 4.22, "gamma": 90.0}}}, "values": {"mean_surface_energy_J_per_m2": 2.72, "work_function_eV": [3.61, 3.53], "mean_tensile_surface_stress_averaged_over_directions_N_per_m": 2.4, "outer_atoms_move_out_from_slab_middle_A": [{"V": -0.03, "Mo": -0.11}, {"V": -0.06}], "moment_within_spheres_of_topmost_atoms_μB": [{"V": 2.04, "Mn": 1.98}, {"V": 1.88, "Mn": 2.21}], "their_moment_within_spheres_in_the_crystal_μB": [{"V": 0.0, "Mn": 2.04}, {"V": 0.63, "Mn": 2.04}]}, "ground_state": {"method": "r²SCAN", "program": "dft", "energy_above_hull_meV_per_atom": 45, "magnetic_order": "antiferromagnetic"}, "notes_on_the_results": {"notes": ["Another cut of this face gives 2.47 J/m², as the mean of its two sides."]}, "run_times": {"this_property": ["The learned potential PET-OMat, first guess at the structure, which DFT may not use (16 atoms): 10 s on 4 vCPUs (AMD EPYC).", "The learned potential PET-OMat, screening and relaxations of candidate slabs, 3 runs (at most 96 atoms): from 35 s (1 face) to 2.2 min (11 faces) on 16 vCPUs (AMD EPYC), summing to 3.5 min.", "r²SCAN relaxation in a fixed cell, 2 runs (48 atoms, spin-polarised, cell with vacuum): 14 s (36 k-points, 7 steps) and 17 s (27 k-points, 6 steps) on one H100 GPU.", "r²SCAN relaxation in a fixed cell, 3 runs (spin-polarised, cell with vacuum): from 23 s (16 atoms, 81 k-points, 5 steps) to 19 min (48 atoms, 27 k-points, 7 steps) on 16 vCPUs, summing to 20 min.", "r²SCAN single point, 4 runs (spin-polarised): from 28 s (16 atoms, 169 k-points, cell with vacuum) to 8.1 min (48 atoms, 52 k-points, cell with vacuum) on 16 vCPUs, summing to 13 min.", "r²SCAN single point, 2 runs (16 atoms, spin-polarised): 2.2 min (169 k-points, cell with vacuum) and 5.9 min (1,040 k-points) on 4 vCPUs (Intel Xeon).", "r²SCAN single point, 2 runs (spin-polarised): 4 s (16 atoms, 1,014 k-points) and 8 s (48 atoms, 52 k-points, cell with vacuum) on one H100 GPU.", "Together these used 10 vCPU-hours and 43 s of an H100.", "These runs were for 5 cuts of its faces together."]}}